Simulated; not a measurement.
{"series": "Permittivity and gap: anatase TiO₂ with n times 1 Nd for Ti and 1 F for O, in the lowest arrangement found, stress-free", "what_changes": "the share", "about": "These values are gathered from the members' own records, and the series may have further members that aren't given here. A pair of members is compared in the methods that have both. The methods disagree on it if two put it in opposite orders, each by more than any stated margin, and it's otherwise too close to tell if one is within that margin. Signs are counted likewise. A percentage is null where the mean size is within the margin. Agreement between methods doesn't show that they're right.", "quantities": [{"quantity": "1000 over the mean static permittivity", "methods_and_checks": [{"for": ["n = 0"], "about": "DFT in VASP at 0 K, in small ordered cells, from structures that the learned potential PET-MAD proposed. Each functional has its own relaxations. A ferroelectric cell's permittivity is that of one frozen domain. So a dopant or strain that makes it more polar can lower it here, and yet raise it at room temperature, by bringing the Curie point nearer. No such permittivity has a check against measurements. Of the checks against measurements that bear on such cells, r²SCAN+rVV10 passed 1 and missed 2, as the members' records say."}, {"for": ["n = 1 in 16 formula units, Ti₁₅NdO₃₁F", "n = 1 in 8 formula units, Ti₇NdO₁₅F"], "about": "DFT in VASP at 0 K, in small ordered cells, from structures that the learned potential PET-MAD proposed. Each functional has its own relaxations. A ferroelectric cell's permittivity is that of one frozen domain. So a dopant or strain that makes it more polar can lower it here, and yet raise it at room temperature, by bringing the Curie point nearer. No such permittivity has a check against measurements. Of the checks against measurements that bear on such cells, r²SCAN+rVV10 passed 1 and missed 3, as the members' records say. It missed the check of changes with doping and alloying. A doped cell is one arrangement in one shape of cell, either of which can decide the sign of a change."}], "members": [{"member": "n = 0", "r²SCAN+rVV10": 21.0, "LDA": 22.4}, {"member": "n = 1 in 16 formula units, Ti₁₅NdO₃₁F", "note": "By formal charges, its ions' shifts give a polarisation in µC/cm² of 2.6 in r²SCAN+rVV10, 2.8 in PBEsol and 3.2 in the LDA. Its own record lists a doubt.", "r²SCAN+rVV10": 21.3, "LDA": 21.5}, {"member": "n = 1 in 8 formula units, Ti₇NdO₁₅F", "note": "By formal charges, its ions' shifts give a polarisation in µC/cm² of 6.3 in r²SCAN+rVV10, 6.2 in PBEsol and 6.9 in the LDA. Its own record lists a doubt.", "r²SCAN+rVV10": 11.8, "LDA": 22.0}], "agreement": {"margin": 0.4, "all methods": {"on_each_member's_sign": {"agree": 3, "disagree": 0}, "on_each_pair's_order": {"agree": 0, "disagree": 2, "too_close_to_tell": 1}}, "LDA against r²SCAN+rVV10": {"on_each_member's_sign": {"agree": 3, "disagree": 0}, "on_each_pair's_order": {"agree": 0, "disagree": 1, "too_close_to_tell": 2}, "mean_difference": 3.93, "mean_absolute_difference_as_percent_of_the_mean_size": 21.8, "mean_absolute_difference_in_changes_between_members_as_percent_of_their_mean_size": 105.3}}}, {"quantity": "the permittivity between fields of ±1 MV/cm along the most polarisable axis", "methods_and_checks": [{"for": ["n = 0"], "about": "DFT in VASP at 0 K, in small ordered cells, from structures that the learned potential PET-MAD proposed. Each functional has its own relaxations. Of the checks against measurements that bear on such cells, r²SCAN+rVV10 passed none and missed 1, as the members' records say."}, {"for": ["n = 1 in 16 formula units, Ti₁₅NdO₃₁F", "n = 1 in 8 formula units, Ti₇NdO₁₅F"], "about": "DFT in VASP at 0 K, in small ordered cells, from structures that the learned potential PET-MAD proposed. Each functional has its own relaxations. Of the checks against measurements that bear on such cells, r²SCAN+rVV10 passed none and missed 1, as the members' records say. A doped cell is one arrangement in one shape of cell, either of which can decide the sign of a change."}], "members": [{"member": "n = 0", "r²SCAN+rVV10": 57.3, "LDA": 53.1}, {"member": "n = 1 in 16 formula units, Ti₁₅NdO₃₁F", "note": "The field switches it in the LDA. Its own record lists a doubt.", "r²SCAN+rVV10": 61.2, "LDA": 77.1}, {"member": "n = 1 in 8 formula units, Ti₇NdO₁₅F", "note": "Its own record lists a doubt.", "r²SCAN+rVV10": 104.0, "LDA": 75.2}], "agreement": {"margin": 2.3, "all methods": {"on_each_member's_sign": {"agree": 3, "disagree": 0}, "on_each_pair's_order": {"agree": 2, "disagree": 0, "too_close_to_tell": 1}}, "LDA against r²SCAN+rVV10": {"on_each_member's_sign": {"agree": 3, "disagree": 0}, "on_each_pair's_order": {"agree": 2, "disagree": 0, "too_close_to_tell": 1}, "mean_difference": -5.7, "mean_absolute_difference_as_percent_of_the_mean_size": 22.0, "mean_absolute_difference_in_changes_between_members_as_percent_of_their_mean_size": 95.7}}}, {"quantity": "the gap, in eV", "methods_and_checks": [{"for": ["n = 0"], "about": "DFT in VASP at 0 K, in small ordered cells, from structures that the learned potential PET-MAD proposed. Each functional has its own relaxations, but for the hybrids and any G₀W₀, which are on the r²SCAN+rVV10 structures. Of the checks against measurements that bear on such cells, HSE06 passed 1 and missed none, as the members' records say."}, {"for": ["n = 1 in 16 formula units, Ti₁₅NdO₃₁F", "n = 1 in 8 formula units, Ti₇NdO₁₅F"], "about": "DFT in VASP at 0 K, in small ordered cells, from structures that the learned potential PET-MAD proposed. Each functional has its own relaxations, but for the hybrids and any G₀W₀, which are on the r²SCAN+rVV10 structures. Of the checks against measurements that bear on such cells, HSE06 passed 1 and missed none, as the members' records say. A doped cell is one arrangement in one shape of cell, either of which can decide the sign of a change."}], "members": [{"member": "n = 0", "r²SCAN+rVV10": 2.55, "LDA": 2.11, "HSE06": 3.69, "dielectric-dependent hybrid": 3.5, "G₀W₀": 3.91}, {"member": "n = 1 in 16 formula units, Ti₁₅NdO₃₁F", "note": "Its own record lists a doubt.", "r²SCAN+rVV10": 2.53, "LDA": 2.13, "HSE06": 3.68, "dielectric-dependent hybrid": 3.59}, {"member": "n = 1 in 8 formula units, Ti₇NdO₁₅F", "note": "Its own record lists a doubt.", "r²SCAN+rVV10": 2.58, "LDA": 2.16, "HSE06": 3.73, "dielectric-dependent hybrid": 3.73}], "agreement": {"margin": 0.02, "all methods": {"on_each_member's_sign": {"agree": 3, "disagree": 0}, "on_each_pair's_order": {"agree": 0, "disagree": 0, "too_close_to_tell": 3}}, "LDA against r²SCAN+rVV10": {"on_each_member's_sign": {"agree": 3, "disagree": 0}, "on_each_pair's_order": {"agree": 2, "disagree": 0, "too_close_to_tell": 1}, "mean_difference": -0.42, "mean_absolute_difference_as_percent_of_the_mean_size": 16.4, "mean_absolute_difference_in_changes_between_members_as_percent_of_their_mean_size": 80.0}, "HSE06 against r²SCAN+rVV10": {"on_each_member's_sign": {"agree": 3, "disagree": 0}, "on_each_pair's_order": {"agree": 2, "disagree": 0, "too_close_to_tell": 1}, "mean_difference": 1.15, "mean_absolute_difference_as_percent_of_the_mean_size": 44.9, "mean_absolute_difference_in_changes_between_members_as_percent_of_their_mean_size": 20.0}, "dielectric-dependent hybrid against r²SCAN+rVV10": {"on_each_member's_sign": {"agree": 3, "disagree": 0}, "on_each_pair's_order": {"agree": 2, "disagree": 0, "too_close_to_tell": 1}, "mean_difference": 1.05, "mean_absolute_difference_as_percent_of_the_mean_size": 41.3, "mean_absolute_difference_in_changes_between_members_as_percent_of_their_mean_size": 400.0}}}]}